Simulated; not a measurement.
{"formula": "Y(OH)2Cl", "space_group": "P2_1/m", "property": "band gap", "method": {"name": "HSE06, without phonons or spin–orbit coupling, but for the values that name the coupling", "program": "dft"}, "structure": {"cell": {"a": 6.14, "b": 3.624, "c": 6.593, "beta": 107.74}, "sites": [["Y", "2e", 0.2106, 0.25, 0.3842], ["O", "2e", 0.0527, 0.25, 0.6623], ["O", "2e", 0.6033, 0.25, 0.4101], ["H", "2e", 0.1551, 0.25, 0.8067], ["H", "2e", 0.622, 0.25, 0.2695], ["Cl", "2e", 0.7339, 0.25, 0.9317]], "relaxed_in": "r²SCAN+rVV10", "starting_structure": "a calculated one, made by putting other elements into a structure from the Materials Project or the Crystallography Open Database and relaxing it with the learned potential PET-OMat"}, "values": {"band_gap_eV": 6.2, "gap_type": "direct", "valence_top_at": "Γ", "conduction_bottom_at": "Γ", "least_direct_gap_eV": 6.2, "band_gap_with_spin_orbit_eV": 6.19}, "ground_state": {"method": "r²SCAN+rVV10", "program": "dft", "energy_above_hull_meV_per_atom": 0, "band_gap_eV": 5.19, "magnetic_order": "none"}, "notes_on_the_results": {"notes": ["The gap with spin–orbit coupling is HSE06's, less the 0.01 eV that the coupling takes from the gap in r²SCAN on this structure."], "on_the_method": {"known_error": "In our tests on 19 crystals other than halides to which it gave over 6 eV, HSE06 missed the measured gap, mostly an edge of absorption, by 0.65 eV on average, and was usually too narrow."}}, "run_times": {"this_property": ["HSE06 single point with band energies (12 atoms, 45 k-points, bands at 3 k-points): 7 s on 16 vCPUs (AMD EPYC).", "r²SCAN single point, 2 runs (12 atoms): 8 s (72 k-points) and 14 s (280 k-points) on 4 vCPUs (Intel Xeon).", "r²SCAN single point with band energies (12 atoms, 72 k-points, bands at 137 k-points): 6 s on 16 vCPUs (Intel Xeon).", "r²SCAN single point with band energies (12 atoms, 72 k-points, bands at 5 k-points): 11 s on 4 vCPUs (Intel Xeon).", "r²SCAN+SOC single point with band energies (12 atoms, 72 k-points, with a search for the band edges over many further k-points): 13 s on 16 vCPUs (Intel Xeon).", "Together these used 9.1 vCPU-minutes.", "Of these, the runs added for a study of the band edges with spin–orbit coupling (methods run: r²SCAN, r²SCAN+SOC) used 7.3 vCPU-minutes.", "A calculation may also rest on runs that weren't added for it."]}}